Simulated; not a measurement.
{"subject": "Segregation of N as an interstitial to the coincidence interface of tetragonal MoSi2(110) with Ti-terminated TiN(111)", "series": ["Guests as interstitials at the coincidence interface of tetragonal MoSi2(110) with Ti-terminated TiN(111), in which the guest changes", "N as an interstitial at the interfaces of MoSi2 (C11b), in which the other material or the faces that meet changes"], "method": "Plane-wave PAW r²SCAN, at a cutoff of 510 eV, with no spin–orbit coupling, zero-point energy or entropy. The periodic cell has 135 sites and one guest for every 0.71 nm² of the interface, 9.0 Å from its images. Its size is fixed, and its second interface, whose atoms are held, is 13.6 Å away across the MoSi2. The learned potential PET-MAD proposed forms at the interface from 66 starts. r²SCAN relaxed 6 of those forms, mostly the likeliest to be lowest. The perfect crystal, in a cell of 81 sites, was searched likewise. Throughout, the perfect crystal included, the guest is an added atom. It may prefer another sort of site, which isn't compared here. A guest beside a vacancy wasn't tried, and a large one may lie lower there. Nor was it tried on the sites of the TiN or inside that, where it may lie lower. Relaxations ran to 0.015 eV/Å, looser than the program's default, on 6 k-points with a Gaussian smearing of 0.25 eV. Each energy is a single point on 35 k-points, at a smearing of 0.15 eV, with a search for lower electronic states, extrapolated to no smearing. In those the program solves a few k-points and interpolates to the rest, which isn't its default, and the search's trials take a coarser mesh. The other cells' meshes are about as dense. The other methods are such single points on r²SCAN's lowest structures, scaled to their own volume of MoSi2: PBEsol (480 eV, lengths × 0.9978) and RPBE (480 eV, lengths × 1.0101). Neighbours are an element's atoms up to 1.25 times as far as its nearest. A segregation energy is a form's energy less that of the guest's lowest form in the perfect crystal, so a negative one means that the interface binds it. The perfect crystal's lowest form was also relaxed in r²SCAN in a cell of 432 sites. That changes its lowest energy by -0.02 eV in r²SCAN, -0.02 eV in PBEsol and -0.03 eV in RPBE, and the segregation energies count from there. Whether the guest would dissolve or precipitate isn't tested.", "known_errors": "In our tests on 6 cases at interfaces, twice the area moved the lowest segregation energy by 0.04 eV on average (8% of the mean size, and at most 0.11 eV), and the change in the work of separation by 0.07 eV on average (8% of the mean size, and at most 0.18 eV). Harder searches on other potentials found a form over 0.05 eV lower, in the bulk or at the interface, in none of 20 random cases, and on the faces in 4 of 20. None of those tests had a compound wire or SiO2. An added guest in a conducting compound has many forms. In MoSi2 and WSi2 a defect's energy can converge slowly with the cell's size. So a weak binding's sign may differ at a lower coverage. ", "lab_check": "Too few measurements could be compared to pass or fail our segregation energies at interfaces. Against the only one, a loosely measured enthalpy at Al's interface with Al₂O₃, r²SCAN bound the guest too weakly, by 57% of the measured size.", "clean_interface": {"method": "r²SCAN", "surface_cells_of_wire_and_partner": [4, 9], "angle_between_their_shortest_lattice_vectors_deg": 0.1, "wire_strain_percent": 0, "partner_principal_strains_percent": [0.9, 0.6], "wire_thickness_A": 13.6, "partner_thickness_A": 9.6, "wire_atoms_in_a_full_layer": 12, "wire_atoms_added_at_the_interface": 0, "wires_outer_layers": [{"atoms": 12, "spacing_from_the_partners_first_layer_A": 2.34}], "pairs_across_the_interface": {"Mo-N": {"shortest_A": 3.6}, "Mo-Ti": {"shortest_A": 2.52, "within_3.77_A": {"pairs_per_nm2": 24.0, "mean_A": 3.26}}, "Si-N": {"shortest_A": 3.49}, "Si-Ti": {"shortest_A": 2.47, "within_3.25_A": {"pairs_per_nm2": 19.8, "mean_A": 2.66}}}, "work_of_separation_J_m2": 4.33, "work_of_parting_one_layer_within_the_wire_J_m2": 3.93, "found_by": "learned potentials' searches over translations and the number of the wire's formula units, with the lowest forms relaxed in r²SCAN. The orientation and termination were chosen, and the interface was kept sharp."}, "in_the_perfect_crystal": [{"form": "interstitial", "r²SCAN": {"nearest_site_of_the_clean_cell_A": 1.64, "guest_to_neighbours_A": {"Si": [1.75, 1.75], "Mo": [2.05, 2.05]}, "guest_Voronoi_volume_A3": 8.5, "largest_move_of_the_host_A": 0.2, "guest_Bader_charge_e": -2.16}}, {"form": "interstitial", "r²SCAN": {"nearest_site_of_the_clean_cell_A": 1.41, "guest_to_neighbours_A": {"Si": [1.72, 1.72], "Mo": [1.97, 2.35, 2.35]}, "guest_Voronoi_volume_A3": 9.6, "largest_move_of_the_host_A": 0.39, "guest_Bader_charge_e": -2.12, "above_the_lowest_eV": 0.49}}], "at_the_interface": [{"form": "interstitial, 0.2 Å from the plane, towards the TiN", "such_places_per_nm2": 2.82, "r²SCAN": {"nearest_site_of_the_clean_cell_A": 1.6, "guest_to_neighbours_A": {"Si": [1.75], "Ti": [1.97, 2.05, 2.05], "Mo": [2.18]}, "guest_Voronoi_volume_A3": 9.1, "largest_move_of_the_host_A": 0.16, "guest_Bader_charge_e": -1.98, "segregation_energy_eV": -3.82}}, {"form": "interstitial, on the plane", "such_places_per_nm2": 2.82, "r²SCAN": {"nearest_site_of_the_clean_cell_A": 1.74, "guest_to_neighbours_A": {"Ti": [1.89, 2.07, 2.07], "Si": [1.94], "Mo": [2.01]}, "guest_Voronoi_volume_A3": 9.1, "largest_move_of_the_host_A": 0.26, "guest_Bader_charge_e": -1.83, "segregation_energy_eV": -3.54}}, {"form": "interstitial, on the plane", "such_places_per_nm2": 2.82, "r²SCAN": {"nearest_site_of_the_clean_cell_A": 1.59, "guest_to_neighbours_A": {"Si": [1.74], "Ti": [1.96, 2.06, 2.08], "Mo": [2.18]}, "guest_Voronoi_volume_A3": 8.9, "largest_move_of_the_host_A": 0.17, "guest_Bader_charge_e": -1.97, "segregation_energy_eV": -3.47}}, {"form": "interstitial, 0.2 Å from the plane, towards the TiN", "such_places_per_nm2": 1.41, "r²SCAN": {"nearest_site_of_the_clean_cell_A": 1.67, "guest_to_neighbours_A": {"Si": [1.75], "Ti": [1.95, 2.03, 2.03], "Mo": [2.17]}, "guest_Voronoi_volume_A3": 9.0, "largest_move_of_the_host_A": 0.09, "guest_Bader_charge_e": -1.97, "segregation_energy_eV": -3.35}}, {"form": "interstitial, 0.2 Å from the plane, towards the TiN", "such_places_per_nm2": 1.41, "r²SCAN": {"nearest_site_of_the_clean_cell_A": 1.75, "guest_to_neighbours_A": {"Ti": [1.89, 2.01, 2.01], "Mo": [2.0], "Si": [2.03]}, "guest_Voronoi_volume_A3": 9.1, "largest_move_of_the_host_A": 0.19, "guest_Bader_charge_e": -1.73, "segregation_energy_eV": -3.33}}, {"form": "interstitial, on the plane", "such_places_per_nm2": 2.82, "r²SCAN": {"nearest_site_of_the_clean_cell_A": 1.73, "guest_to_neighbours_A": {"Si": [1.91], "Ti": [1.94, 2.06, 2.07], "Mo": [2.01], "N": [2.38]}, "guest_Voronoi_volume_A3": 8.9, "largest_move_of_the_host_A": 0.27, "guest_Bader_charge_e": -1.84, "segregation_energy_eV": -3.19}}], "lowest_form": {"segregation_energy_eV": {"r²SCAN": -3.82, "PBEsol": -3.49, "RPBE": -3.34}, "agreement": "The methods agree on the sign. In r²SCAN, PBEsol and RPBE the interface binds the guest. They span 0.48 eV, or 13% of the largest."}, "cohesion": {"method": "The cell is parted between its two materials by 13 Å of vacuum, with a dipole correction, and relaxed. The change in the work of separation is the guest's energy on the faces less that in its lowest form at the interface (Rice and Wang's measure), so a positive one strengthens it and a negative one embrittles it. This is ideal brittle parting, with no plasticity, and it matters only as far as the guest gathers there. r²SCAN relaxed 4 of the potential's forms on the faces. The two materials stay joined at the cell's second interface.", "lab_check": "This sort missed its lab check, of the sign of a guest's effect on adhesion. With the guest in the lowest form that counted on either face, r²SCAN (in some cases r²SCAN+rVV10) had the right sign in 12 of 13 cases where it lowers a measured adhesion, and in 6 of 11 where it raises one (3 of 11 before we found values on oxides' faces unsound, and stopped counting them). With the guest kept on the wire's face those were 9 of 13 and 9 of 11. Most of the measurements are loose, and a bare face can be far more reactive than a real one.", "doubts": ["Some of these results are doubtful; see the notes after them."], "with_the_guest_on_the_face_of_the_wire": {"form": "added, 0.8 Å beyond the outermost plane of the face of MoSi2", "r²SCAN": {"guest_to_neighbours_A": {"Si": [1.73, 1.73]}, "largest_move_of_the_host_A": 0.22, "guest_Bader_charge_e": -2.1, "change_in_work_function_eV": 0.29, "segregation_energy_eV": -4.67}, "change_in_work_of_separation_eV_per_guest": {"r²SCAN": -0.86, "PBEsol": -0.67, "RPBE": -0.84}, "at_this_coverage": {"r²SCAN": {"J_m2": -0.19, "percent_of_the_clean_work": -4.5}}, "agreement": "The methods agree on the sign. In r²SCAN, PBEsol and RPBE it lowers the work of this parting, which isn't the easiest. They span 0.19 eV, or 22% of the largest."}, "with_the_guest_on_the_face_of_the_other_material": {"form": "added, 1.1 Å beyond the outermost plane of the face of TiN", "r²SCAN": {"guest_to_neighbours_A": {"Ti": [1.93, 1.93, 1.93]}, "largest_move_of_the_host_A": 0.15, "guest_Bader_charge_e": -1.51, "change_in_work_function_eV": 0.15, "segregation_energy_eV": -5.79}, "change_in_work_of_separation_eV_per_guest": {"r²SCAN": -1.98, "PBEsol": -1.84, "RPBE": -2.06}, "at_this_coverage": {"r²SCAN": {"J_m2": -0.45, "percent_of_the_clean_work": -10.3}}, "agreement": "The methods agree on the sign. In r²SCAN, PBEsol and RPBE it lowers the work of separation of the interface. They span 0.22 eV, or 11% of the largest."}, "notes_on_the_results": {"doubts": ["In r²SCAN, PBEsol and RPBE, on the faces, the cell without the guest is magnetic, and the guest can change its moments.", "The clean MoSi2 parts more easily within itself, so this isn't where the joint would break, and its own atoms may also gain by staying on the other face."]}}, "structure": {"about": "The lowest form at the interface, relaxed in r²SCAN, in Å, from the guest outwards. The interface is normal to z.", "cell": [[9.035, 0.0, 0.0], [4.496, 7.837, 0.0], [1.122, 0.65, 23.159]], "atoms": "N 0.00 0.00 0.00; Si 0.03 -1.06 -1.39; Ti -0.01 1.54 1.24; Ti 1.49 -0.96 1.03; Ti -1.49 -0.97 1.03; Mo 0.01 1.72 -1.33; Si 2.39 0.29 -1.25; Si -2.40 0.30 -1.25; N 1.53 0.74 2.23; N -1.54 0.74 2.24; N 0.00 -1.87 2.14; Ti -0.01 -0.14 3.43; Mo -2.24 -2.25 -1.40; Mo 2.27 -2.26 -1.40; Ti 2.99 1.64 0.99; Ti -3.00 1.63 1.01; Ti -0.01 -3.64 0.94; Mo 1.13 -0.29 -3.59; Si -1.12 1.01 -3.52; Si 0.03 -3.57 -1.54; Si -2.27 3.01 -1.24; Si 2.29 3.00 -1.25; N -0.01 3.37 2.20; Si -1.15 -1.60 -3.63; N -3.04 -1.87 2.15; N 3.04 -1.87 2.15; Si 1.12 2.32 -3.55; Ti 1.52 2.51 3.40; Ti -1.53 2.50 3.40; Ti -3.02 -0.13 3.36; Ti 3.02 -0.13 3.37; Ti -1.50 -2.74 3.31; Ti 1.51 -2.74 3.32; Ti -4.51 -0.98 0.91; Si 1.16 -2.90 -3.64; Ti -3.03 -3.64 1.00; Si -4.52 -0.98 -1.58; N 0.00 1.63 4.65; N 1.53 -0.99 4.61; N -1.53 -0.99 4.61; Mo -3.38 -0.29 -3.63; N 2.99 3.36 2.15; Mo 4.51 1.68 -1.39; Si 3.39 1.02 -3.59; N 4.51 0.75 2.14; Mo -1.14 3.62 -3.58; Si 3.37 -1.62 -3.66; Si -3.37 -2.91 -3.59; N 3.01 1.61 4.60; N -3.03 1.61 4.60; N 0.01 -3.61 4.57; Si -4.53 -3.51 -1.23; Si 0.02 -0.94 -5.86; Mo 0.00 1.66 -5.85; Ti 0.01 -1.84 5.81; Ti 4.51 2.50 3.31; Ti -1.50 0.76 5.89; Mo 3.37 3.62 -3.62; Ti 1.50 0.75 5.90; Ti -4.51 -2.74 3.37; Si 2.25 0.35 -5.86; Si -2.26 0.35 -5.87; N -4.52 -0.99 4.61; N -3.01 -3.59 4.61; Mo -2.25 -2.26 -5.87; Mo 2.27 -2.26 -5.87; Ti -0.01 3.36 5.90; Ti -3.01 -1.86 5.84; Ti 3.01 -1.86 5.85; Si -0.01 -3.58 -5.88; Si -2.25 2.97 -5.85; Si 2.26 2.97 -5.87; N 0.00 -0.12 7.06; Si 5.64 2.32 -3.59; Ti -5.99 -3.63 1.03; N 6.02 3.36 2.15; Ti 2.98 3.36 5.80; Ti 4.52 0.76 5.85; Si -4.50 -0.95 -5.87; Mo 4.52 1.66 -5.87; N 1.51 2.50 7.06; N -1.52 2.50 7.06; N 1.53 -2.72 7.00; N -1.52 -2.72 7.00; N -3.01 -0.12 7.06; N 3.01 -0.11 7.07; Mo 1.13 -0.31 -8.12; Si -4.52 -3.58 -5.85; Si -1.11 1.01 -8.11; Ti -1.49 -1.01 8.17; Si -1.13 -1.63 -8.13; N -6.01 -3.59 4.61; Ti 1.49 -1.01 8.21; Ti 0.01 1.64 8.27; Si 1.12 2.30 -8.11; N 4.51 2.48 7.00; Si 1.14 -2.92 -8.12; Ti 0.01 -3.60 7.97; Mo -3.38 -0.31 -8.11; N -4.51 -2.73 7.07; Ti -3.03 1.65 8.17; Si 3.40 1.01 -8.13; Ti 3.02 1.66 8.21; Mo -1.14 3.61 -8.12; Ti 6.03 3.36 5.80; Si -3.41 2.30 -8.13; Si -3.36 -2.92 -8.13; Ti -2.97 -3.60 8.21; Ti -4.52 -0.99 8.30; Mo 3.38 3.61 -8.13; Si -5.66 -1.63 -8.11; Si 0.01 -0.97 -10.39; Si -0.03 -0.96 10.45; Mo 0.02 1.65 -10.36; Si -2.28 0.32 -10.33; Si 2.26 0.33 -10.39; Mo 2.25 0.32 10.57; Ti -6.05 -3.60 8.21; Mo -2.25 0.33 10.59; Mo 2.25 -2.29 -10.36; Si -0.02 1.62 10.75; Mo -2.25 -2.29 -10.40; Si -2.30 -2.23 10.42; Si 2.33 -2.25 10.43; Si -2.26 2.95 -10.39; Si 0.00 -3.59 -10.45; Si -2.26 2.89 10.45; Si 2.21 2.91 10.46; Si 2.27 2.95 -10.44; Mo 0.01 -3.60 10.49; Si -4.49 -0.96 -10.32; Mo 4.51 1.64 -10.40; Si 4.54 1.56 10.42; Si -4.50 -0.98 10.77; Si -4.51 -3.59 -10.39; Mo -4.51 -3.60 10.57"}, "run_times": ["relaxations with the learned potential PET-MAD, which propose the guest's sites, 3 runs (81 to 135 atoms): 136 to 268 s each on 16 vCPUs (AMD EPYC).", "r²SCAN relaxation, 17 runs (81 to 136 atoms): 67 to 380 s each on 8 vCPUs (AMD EPYC, Intel Xeon).", "r²SCAN single point, with a search for lower electronic states, in the DFT code, 5 runs (81 to 82 atoms): 309 to 489 s each on 8 vCPUs (AMD EPYC).", "PBEsol stresses of the perfect crystal, for its lattice, in the DFT code (3 atoms): 20 s on 16 vCPUs (AMD EPYC).", "PBEsol single point, with a search for lower electronic states, in the DFT code, 4 runs (81 to 82 atoms): 178 to 201 s each on 8 vCPUs (AMD EPYC, Intel Xeon).", "RPBE stresses of the perfect crystal, for its lattice, in the DFT code (3 atoms): 19 s on 16 vCPUs (AMD EPYC).", "RPBE single point, with a search for lower electronic states, in the DFT code, 4 runs (81 to 82 atoms): 123 to 208 s each on 8 vCPUs (AMD EPYC).", "r²SCAN single point, with a search for lower electronic states, in the DFT code, 4 runs (135 to 136 atoms): 37 to 158 s each on one H200.", "r²SCAN single point, with a search for lower electronic states, in the DFT code, 6 runs (136 atoms): 510 to 703 s each on 16 vCPUs (AMD EPYC, Intel Xeon).", "PBEsol single point, with a search for lower electronic states, in the DFT code, 5 runs (135 to 136 atoms): 19 to 68 s each on one H200.", "RPBE single point, with a search for lower electronic states, in the DFT code, 3 runs (136 atoms): 22 to 69 s each on one H200.", "RPBE single point, with a search for lower electronic states, in the DFT code, 4 runs (135 to 433 atoms): 21 to 44 s each on one H100.", "r²SCAN relaxation, 6 runs (135 to 136 atoms): 26 to 44 s each on one H200.", "PBEsol single point, with a search for lower electronic states, in the DFT code, in which at least one calculation stopped for want of memory, 2 runs (136 atoms): 1,719 to 2,518 s each on 16 vCPUs (AMD EPYC, Intel Xeon).", "rev-vdW-DF2 stresses of the perfect crystal, for its lattice, in the DFT code (3 atoms): 36 s on 16 vCPUs (Intel Xeon).", "rev-vdW-DF2 single point, with a search for lower electronic states, in the DFT code, 2 runs (81 to 82 atoms): 142 to 218 s each on 8 vCPUs (AMD EPYC, Intel Xeon).", "r²SCAN relaxation (433 atoms): 20 s on one H100.", "r²SCAN single point, with a search for lower electronic states, in the DFT code, 2 runs (432 to 433 atoms): 74 to 118 s each on one H100.", "PBEsol single point, with a search for lower electronic states, in the DFT code, 2 runs (432 to 433 atoms): 28 to 38 s each on one H100.", "rev-vdW-DF2 single point, with a search for lower electronic states, in the DFT code, 2 runs (432 to 433 atoms): 28 to 55 s each on one H100."]}